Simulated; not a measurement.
{"formula": "YIrPdGe2", "space_group": "I-4m2", "property": "orbital make-up of the electronic states", "method": {"name": "r²SCAN, with Löwdin's projections of the states", "program": "our DFT code", "known_error": "In our tests on 61 crystals, our DFT code and VASP agreed within 0.05 eV on a centre and 1 point on a share nine times in ten, but another choice of orbitals often changes a share by 10 to 60% of itself, and typically moves a centre by 0.1 eV, or by 0.3 for an early metal's d and 0.7 for a metal's p."}, "notes": ["Our DFT code projects the states on free atoms' orbitals, made orthogonal by Löwdin's method, and our own script averages over energy, so counts and shares are approximate.", "A shell's centre is the mean energy of the middle 80% of its filled states, over all its element's atoms, and its marks are the means around their 10% and 90% points. Its count includes its share of the bonds, so a formally empty shell has one too.", "Energies are from the Fermi level, and states are counted down to −12 eV, or −17 for Y 4d, Ge 4s and Ge 4p. A shell may have gaps between its marks, so its centre is a mean and needn't be a level. Weight in a distant band can pull a mark far out, and the centre too.", "Densities of states are of both spins, and are converged to about 5%, except beside narrow peaks and in dips. Those at the Fermi level are averaged over about 0.1 eV, so beside a steep edge they take in its tail.", "The rest of the states lies in shells that aren't named, such as most elements' outer s, or in no orbital, as between the atoms. Most metals' empty p shells aren't projected on, so their neighbours' counts and shares take in part of that weight.", "The d shell of Y is wide enough to take in part of the neighbours' states, so its weight in the filled states and at the Fermi level can be too high.", "These states are calculated without spin–orbit coupling, which would split Ir 5d."], "values": {"filled_shells": {"Y 4d": {"electrons_per_atom": 2.0, "centre_eV": -2.85, "lower_mark_eV": -8.3, "upper_mark_eV": -0.3}, "Ir 5d": {"electrons_per_atom": 8.1, "centre_eV": -3.18, "lower_mark_eV": -5.6, "upper_mark_eV": -1.1}, "Pd 4d": {"electrons_per_atom": 9.2, "centre_eV": -4.09, "lower_mark_eV": -5.9, "upper_mark_eV": -2.2}, "Ge 4s": {"electrons_per_atom": 1.3, "centre_eV": -9.88, "lower_mark_eV": -11.5, "upper_mark_eV": -4.3}, "Ge 4p": {"electrons_per_atom": 2.9, "centre_eV": -4.2, "lower_mark_eV": -7.1, "upper_mark_eV": -1.1}}, "states_at_the_fermi_level_per_eV_per_atom": 0.49, "mean_states_per_eV_per_atom_in_ranges_from_the_fermi_level": {"−1.5 to 0 eV": 0.44, "−0.3 to 0 eV": 0.65, "0 to 0.3 eV": 0.62, "0 to 1.5 eV": 0.43}, "shares_at_the_fermi_level_percent": {"Ir 5d": 31, "Ge 4p": 21, "Y 4d": 21, "Pd 4d": 17, "Ge 4s": 2, "the rest": 7}, "states_at_the_fermi_level_per_eV_per_atom_of_its_element": {"Y 4d": 0.51, "Ir 5d": 0.76, "Pd 4d": 0.42, "Ge 4s": 0.027, "Ge 4p": 0.26}}, "structure": {"cell": {"a": 4.167, "c": 10.273}, "sites": [["Y", "2a", 0, 0, 0], ["Ir", "2c", 0, 0.5, 0.25], ["Pd", "2d", 0, 0.5, 0.75], ["Ge", "4e", 0, 0, 0.3805]], "relaxed_in": "r²SCAN", "starting_structure": "a calculated one from the Alexandria database"}, "ground_state": {"method": "r²SCAN", "program": "our DFT code", "energy_above_hull_meV_per_atom": 68, "magnetic_order": "none"}, "notes_on_the_results": {"notes": ["Within 1.5 eV of the Fermi level the density of states, per eV and atom and averaged over about 0.1 eV, is highest (0.74) at −0.20 eV. It stays above half of that from −0.53 to +0.83 eV. Within 1.5 eV of the Fermi level it is lowest (0.21) at the upper end of that range."]}, "run_times": {"this_property": ["Our DFT code, r²SCAN single point with density of states (5 atoms, 9×9×9 k-mesh, 17×17×17 k-mesh for the density of states): 44 s on 4 vCPUs (AMD EPYC)."]}}